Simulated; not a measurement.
{"series": "The ions of Mo(C6H6)(CO)ₙ, in the gas", "what_changes": "the number of CO ligands, n", "about": "These values are gathered from the members' own records, and the series may have further members that aren't given here. A pair of members is compared in the methods that have both. The methods disagree on it if two put it in opposite orders, each by more than any stated margin, and it's otherwise too close to tell if one is within that margin. Signs are counted likewise. A percentage is null where the mean size is within the margin. Agreement between methods doesn't show that they're right.", "quantities": [{"quantity": "the vertical ionisation energy, in eV", "methods_and_checks": ["Single points in PySCF, in a triple-zeta basis with diffuse functions (quadruple zeta for CCSD(T)), on ωB97X-D3(BJ) structures, with a shared spin–orbit shift and, unless the value is vertical, zero-point energy. A member may never have been made. The check that follows covers only the members that are marked as within it. On 24 measured vertical ionisation energies of transition metals' compounds (d⁰ and d¹⁰ halides and oxides, metallocenes and two carbonyls), ωB97M-V is off by a mean of 0.22 eV (2.3%), which passes the limit of 5% that was set beforehand, as do its trends."], "members": [{"member": "Mo(C6H6)", "ωB97M-V": 5.89, "PBE0-D3(BJ)": 5.81, "r²SCAN-D4": 5.81, "B2GP-PLYP-D3(BJ)": 5.95, "CCSD(T)": 5.93}, {"member": "Mo(C6H6)(CO)", "ωB97M-V": 6.48, "PBE0-D3(BJ)": 6.52, "r²SCAN-D4": 6.57, "B2GP-PLYP-D3(BJ)": 6.71, "CCSD(T)": 6.65}, {"member": "Mo(C6H6)(CO)2", "ωB97M-V": 6.92, "PBE0-D3(BJ)": 7.06, "r²SCAN-D4": 7.14, "B2GP-PLYP-D3(BJ)": 7.26}, {"member": "Mo(C6H6)(CO)3", "ωB97M-V": 7.35, "PBE0-D3(BJ)": 7.57, "r²SCAN-D4": 7.65, "B2GP-PLYP-D3(BJ)": 7.74}], "agreement": {"margin": 0.05, "all methods": {"on_each_member's_sign": {"agree": 4, "disagree": 0}, "on_each_pair's_order": {"agree": 6, "disagree": 0}}, "PBE0-D3(BJ) against ωB97M-V": {"on_each_member's_sign": {"agree": 4, "disagree": 0}, "on_each_pair's_order": {"agree": 6, "disagree": 0}, "mean_difference": 0.08, "mean_absolute_difference_as_percent_of_the_mean_size": 1.8, "mean_absolute_difference_in_changes_between_members_as_percent_of_their_mean_size": 20.7}, "r²SCAN-D4 against ωB97M-V": {"on_each_member's_sign": {"agree": 4, "disagree": 0}, "on_each_pair's_order": {"agree": 6, "disagree": 0}, "mean_difference": 0.133, "mean_absolute_difference_as_percent_of_the_mean_size": 2.6, "mean_absolute_difference_in_changes_between_members_as_percent_of_their_mean_size": 26.3}, "B2GP-PLYP-D3(BJ) against ωB97M-V": {"on_each_member's_sign": {"agree": 4, "disagree": 0}, "on_each_pair's_order": {"agree": 6, "disagree": 0}, "mean_difference": 0.255, "mean_absolute_difference_as_percent_of_the_mean_size": 3.8, "mean_absolute_difference_in_changes_between_members_as_percent_of_their_mean_size": 22.8}, "CCSD(T) against ωB97M-V": {"on_each_member's_sign": {"agree": 2, "disagree": 0}, "on_each_pair's_order": {"agree": 1, "disagree": 0}, "mean_difference": 0.105, "mean_absolute_difference_as_percent_of_the_mean_size": 1.7, "mean_absolute_difference_in_changes_between_members_as_percent_of_their_mean_size": 22.0}}}, {"quantity": "the adiabatic ionisation energy, in eV", "methods_and_checks": ["Single points in PySCF, in a triple-zeta basis with diffuse functions (quadruple zeta for CCSD(T)), on ωB97X-D3(BJ) structures, with a shared spin–orbit shift and, unless the value is vertical, zero-point energy. A member may never have been made. Each ion has the lowest form that any start reached. Other isomers weren't searched for, and may lie lower. The check that follows covers only the members that are marked as within it. On 23 measured adiabatic ionisation energies of transition metals' compounds (small oxides, carbonyls, Cp compounds and three monofluorides), ωB97M-V is off by a mean of 0.22 eV (2.9%), which passes the limit of 5% that was set beforehand, as do its trends."], "members": [{"member": "Mo(C6H6)", "ωB97M-V": 5.89, "PBE0-D3(BJ)": 5.81, "r²SCAN-D4": 5.81, "B2GP-PLYP-D3(BJ)": 5.95, "CCSD(T)": 5.93}, {"member": "Mo(C6H6)(CO)", "ωB97M-V": 6.29, "PBE0-D3(BJ)": 6.4, "r²SCAN-D4": 6.47, "B2GP-PLYP-D3(BJ)": 6.62, "CCSD(T)": 6.54}, {"member": "Mo(C6H6)(CO)2", "ωB97M-V": 6.62, "PBE0-D3(BJ)": 6.86, "r²SCAN-D4": 6.97, "B2GP-PLYP-D3(BJ)": 7.06}, {"member": "Mo(C6H6)(CO)3", "ωB97M-V": 6.96, "PBE0-D3(BJ)": 7.25, "r²SCAN-D4": 7.35, "B2GP-PLYP-D3(BJ)": 7.43}], "agreement": {"margin": 0.05, "all methods": {"on_each_member's_sign": {"agree": 4, "disagree": 0}, "on_each_pair's_order": {"agree": 6, "disagree": 0}}, "PBE0-D3(BJ) against ωB97M-V": {"on_each_member's_sign": {"agree": 4, "disagree": 0}, "on_each_pair's_order": {"agree": 6, "disagree": 0}, "mean_difference": 0.14, "mean_absolute_difference_as_percent_of_the_mean_size": 2.8, "mean_absolute_difference_in_changes_between_members_as_percent_of_their_mean_size": 35.0}, "r²SCAN-D4 against ωB97M-V": {"on_each_member's_sign": {"agree": 4, "disagree": 0}, "on_each_pair's_order": {"agree": 6, "disagree": 0}, "mean_difference": 0.21, "mean_absolute_difference_as_percent_of_the_mean_size": 3.9, "mean_absolute_difference_in_changes_between_members_as_percent_of_their_mean_size": 44.6}, "B2GP-PLYP-D3(BJ) against ωB97M-V": {"on_each_member's_sign": {"agree": 4, "disagree": 0}, "on_each_pair's_order": {"agree": 6, "disagree": 0}, "mean_difference": 0.325, "mean_absolute_difference_as_percent_of_the_mean_size": 5.0, "mean_absolute_difference_in_changes_between_members_as_percent_of_their_mean_size": 37.9}, "CCSD(T) against ωB97M-V": {"on_each_member's_sign": {"agree": 2, "disagree": 0}, "on_each_pair's_order": {"agree": 1, "disagree": 0}, "mean_difference": 0.145, "mean_absolute_difference_as_percent_of_the_mean_size": 2.4, "mean_absolute_difference_in_changes_between_members_as_percent_of_their_mean_size": 52.5}}}, {"quantity": "the adiabatic electron affinity, in eV", "methods_and_checks": ["Single points in PySCF, in a triple-zeta basis with diffuse functions (quadruple zeta for CCSD(T)), on ωB97X-D3(BJ) structures, with a shared spin–orbit shift and, unless the value is vertical, zero-point energy. A member may never have been made. Each ion has the lowest form that any start reached. Other isomers weren't searched for, and may lie lower. The check that follows covers only the members that are marked as within it. On 36 measured adiabatic electron affinities of transition metals' compounds (mostly oxides and carbonyls, with only two halides), ωB97M-V is off by a mean of 0.20 eV (9.8%), which passes the limit of 12% that was set beforehand, as do its trends."], "members": [{"member": "Mo(C6H6)", "ωB97M-V": 0.35, "PBE0-D3(BJ)": 0.51, "r²SCAN-D4": 0.59, "B2GP-PLYP-D3(BJ)": 0.56, "CCSD(T)": 0.65}, {"member": "Mo(C6H6)(CO)", "ωB97M-V": 0.59, "PBE0-D3(BJ)": 0.75, "r²SCAN-D4": 0.85, "B2GP-PLYP-D3(BJ)": 0.82, "CCSD(T)": 0.8}, {"member": "Mo(C6H6)(CO)2", "ωB97M-V": 1.04, "PBE0-D3(BJ)": 1.23, "r²SCAN-D4": 1.37, "B2GP-PLYP-D3(BJ)": 1.33}, {"member": "Mo(C6H6)(CO)3", "ωB97M-V": 0.23, "PBE0-D3(BJ)": 0.43, "r²SCAN-D4": 0.6, "B2GP-PLYP-D3(BJ)": 0.34}], "agreement": {"margin": 0.05, "all methods": {"on_each_member's_sign": {"agree": 4, "disagree": 0}, "on_each_pair's_order": {"agree": 5, "disagree": 0, "too_close_to_tell": 1}}, "PBE0-D3(BJ) against ωB97M-V": {"on_each_member's_sign": {"agree": 4, "disagree": 0}, "on_each_pair's_order": {"agree": 6, "disagree": 0}, "mean_difference": 0.177, "mean_absolute_difference_as_percent_of_the_mean_size": 32.1, "mean_absolute_difference_in_changes_between_members_as_percent_of_their_mean_size": 5.6}, "r²SCAN-D4 against ωB97M-V": {"on_each_member's_sign": {"agree": 4, "disagree": 0}, "on_each_pair's_order": {"agree": 5, "disagree": 0, "too_close_to_tell": 1}, "mean_difference": 0.3, "mean_absolute_difference_as_percent_of_the_mean_size": 54.3, "mean_absolute_difference_in_changes_between_members_as_percent_of_their_mean_size": 17.2}, "B2GP-PLYP-D3(BJ) against ωB97M-V": {"on_each_member's_sign": {"agree": 4, "disagree": 0}, "on_each_pair's_order": {"agree": 6, "disagree": 0}, "mean_difference": 0.21, "mean_absolute_difference_as_percent_of_the_mean_size": 38.0, "mean_absolute_difference_in_changes_between_members_as_percent_of_their_mean_size": 21.0}, "CCSD(T) against ωB97M-V": {"on_each_member's_sign": {"agree": 2, "disagree": 0}, "on_each_pair's_order": {"agree": 1, "disagree": 0}, "mean_difference": 0.255, "mean_absolute_difference_as_percent_of_the_mean_size": 54.3, "mean_absolute_difference_in_changes_between_members_as_percent_of_their_mean_size": 37.5}}}, {"quantity": "the peak of the total cross section for ionisation by electrons, in Å²", "methods_and_checks": ["The binary-encounter-Bethe (BEB) model, on PySCF's Hartree–Fock orbitals with its threshold moved to DFT's ionisation energy, or on G₀W₀'s levels from ωB97X-D3(BJ). Both have core potentials beyond Ne. On 1 measured peak cross section of a transition metal's compound, BEB on Hartree–Fock's levels is off by 0.30 Å² (2.0%), but that is too few to judge."], "members": [{"member": "Mo(C6H6)", "BEB on Hartree–Fock's levels": 22.3, "BEB on G₀W₀'s levels": 24.8}, {"member": "Mo(C6H6)(CO)", "BEB on Hartree–Fock's levels": 22.9, "BEB on G₀W₀'s levels": 25.9}, {"member": "Mo(C6H6)(CO)2", "BEB on Hartree–Fock's levels": 24.1, "BEB on G₀W₀'s levels": 27.7}, {"member": "Mo(C6H6)(CO)3", "BEB on Hartree–Fock's levels": 25.5, "BEB on G₀W₀'s levels": 29.8}], "agreement": {"BEB on G₀W₀'s levels against BEB on Hartree–Fock's levels": {"on_each_member's_sign": {"agree": 4, "disagree": 0}, "on_each_pair's_order": {"agree": 6, "disagree": 0}, "mean_difference": 3.35, "mean_absolute_difference_as_percent_of_the_mean_size": 14.1, "mean_absolute_difference_in_changes_between_members_as_percent_of_their_mean_size": 55.6}}}, {"quantity": "the mean static electronic polarisability, in Å³", "methods_and_checks": ["ωB97M-V without its VV10 term, in PySCF, with all electrons in x2c-TZVPPall and diffuse functions. The polarisability is the electronic part alone, from the dipole in small static fields. The check that follows covers only the members that are marked as within it. On 16 measured polarisabilities (of hydrides, halides, three metallocenes and OsO4), ωB97M-V is off by a mean of 0.31 Å³ (3.6%), which passes the limit of 6% that was set beforehand, as do its trends."], "members": [{"member": "Mo(C6H6)", "ωB97M-V": 15.7}, {"member": "Mo(C6H6)(CO)", "ωB97M-V": 18.0}, {"member": "Mo(C6H6)(CO)2", "ωB97M-V": 20.5}, {"member": "Mo(C6H6)(CO)3", "ωB97M-V": 22.5}]}]}